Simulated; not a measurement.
{"formula": "La4Co3Cu", "space_group": "Pmm2", "property": "orbital make-up of the electronic states", "method": {"name": "r²SCAN, with Löwdin's projections of the states", "program": "our DFT code", "known_error": "In our tests on 61 crystals, our DFT code and VASP agreed within 0.05 eV on a centre and 1 point on a share nine times in ten, but another choice of orbitals often changes a share by 10 to 60% of itself, and typically moves a centre by 0.1 eV, or by 0.3 for an early metal's d and 0.7 for a metal's p."}, "notes": ["Our DFT code projects the states on free atoms' orbitals, made orthogonal by Löwdin's method, and our own script averages over energy, so counts and shares are approximate.", "A shell's centre is the mean energy of the middle 80% of its filled states, over all its element's atoms, and its marks are the means around their 10% and 90% points. Its count includes its share of the bonds, so a formally empty shell has one too.", "Energies are from the Fermi level, and states are counted down to −12 eV, or −17 for La 5d. A shell may have gaps between its marks, so its centre is a mean and needn't be a level. Weight in a distant band can pull a mark far out, and the centre too.", "Densities of states are of both spins, and are converged to about 5%, except beside narrow peaks and in dips. Those at the Fermi level are averaged over about 0.1 eV, so beside a steep edge they take in its tail.", "The rest of the states lies in shells that aren't named, such as most elements' outer s, or in no orbital, as between the atoms. Most metals' empty p shells aren't projected on, so their neighbours' counts and shares take in part of that weight.", "The d shell of La is wide enough to take in part of the neighbours' states, so its weight in the filled states and at the Fermi level can be too high.", "The f shell of La is empty in the free atom, so its count is mixed in from other states, and its weight in the filled states and at the Fermi level depends much on the projection.", "The remaining notes are on the crystal's structure and ground state.", "r²SCAN puts the magnetic metals Cr, Fe and Co too low in energy beside many of their compounds, so one that has been made can seem unstable, most of all where that element is among its competing phases.", "r²SCAN can give a metal moments that are too large, or that the real one lacks, and can choose the wrong order."], "values": {"filled_shells": {"La 5d": {"electrons_per_atom": 2.4, "centre_eV": -1.94, "lower_mark_eV": -3.7, "upper_mark_eV": -0.4}, "La 4f": {"electrons_per_atom": 0.2, "centre_eV": -1.53, "lower_mark_eV": -3.1, "upper_mark_eV": -0.3}, "Co 3d": {"electrons_per_atom": 7.9, "centre_eV": -1.86, "lower_mark_eV": -3.2, "upper_mark_eV": -0.8}, "Cu 3d": {"electrons_per_atom": 9.6, "centre_eV": -3.49, "lower_mark_eV": -3.7, "upper_mark_eV": -2.6}}, "states_at_the_fermi_level_per_eV_per_atom": 0.86, "mean_states_per_eV_per_atom_in_ranges_from_the_fermi_level": {"−1.5 to 0 eV": 1.14, "−0.3 to 0 eV": 0.7, "0 to 0.3 eV": 0.98, "0 to 1.5 eV": 1.0}, "shares_at_the_fermi_level_percent": {"La 5d": 45, "Co 3d": 32, "La 4f": 5, "Cu 3d": 2, "the rest": 15}, "states_at_the_fermi_level_per_eV_per_atom_of_its_element": {"La 5d": 0.78, "La 4f": 0.087, "Co 3d": 0.74, "Cu 3d": 0.15}}, "structure": {"cell": {"a": 4.655, "b": 4.65, "c": 8.479}, "sites": [["La", "1a", 0, 0, 0], ["La", "1b", 0, 0.5, 0.3245], ["La", "1c", 0.5, 0, 0.4751], ["La", "1d", 0.5, 0.5, 0.7994], ["Co", "1a", 0, 0, 0.6674], ["Co", "1b", 0, 0.5, 0.6397], ["Co", "1c", 0.5, 0, 0.1911], ["Cu", "1d", 0.5, 0.5, 0.131]], "relaxed_in": "r²SCAN", "starting_structure": "a calculated one from the Alexandria database"}, "ground_state": {"method": "r²SCAN", "program": "our DFT code", "energy_above_hull_meV_per_atom": 82, "magnetic_order": "antiferromagnetic"}, "notes_on_the_results": {"notes": ["Within 1.5 eV of the Fermi level the density of states, per eV and atom and averaged over about 0.1 eV, is highest (2.05) at the lower end of that range. Within 1.5 eV of the Fermi level it is lowest (0.59) at −0.30 eV."]}, "run_times": {"this_property": ["Our DFT code, r²SCAN single point with density of states (16 atoms, 160 k-points, 784-point k-mesh for the density of states, spin-polarised): 3.6 min on 16 vCPUs (AMD EPYC)."]}}